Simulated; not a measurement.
{"formula": "VRh4Pt3", "space_group": "I4/mmm", "property": "plasma frequency and Fermi velocity", "method": {"name": "r²SCAN", "program": "The DFT code and BoltzTraP2 26.3.1", "known_error": "In our tests on 28 metals, its plasma frequencies missed the measured ones by 13% in the median and were mostly too high, most of all in the magnets Fe and FeSn, at 1.7 and 2.6 times the measured."}, "notes": ["BoltzTraP2 interpolated the bands from 1066 irreducible k-points. The sums over the Fermi surface are at 300 K, without spin–orbit coupling. The plasma frequency is Drude's, unscreened. All electrons are taken to have one mean free path λ, which isn't calculated. Correlations that make electrons heavier are left out."], "values": {"plasma_frequency_eV": 5.16, "rms_fermi_velocity_1e5_m_per_s": 4.77, "resistivity_times_mean_free_path_1e-16_ohm_m2": 9.41, "lowest_plasma_frequency_eV": 3.8, "highest_plasma_frequency_eV": 5.73, "resistivity_times_mean_free_path_along_best_axis_1e-16_ohm_m2": 7.9, "resistivity_times_mean_free_path_along_worst_axis_1e-16_ohm_m2": 15.2}, "structure": {"cell": {"a": 3.84, "c": 15.36}, "sites": [["V", "2a", 0, 0, 0], ["Rh", "8g", 0, 0.5, 0.1186], ["Pt", "2b", 0, 0, 0.5], ["Pt", "4e", 0, 0, 0.2544]], "relaxed_in": "r²SCAN", "starting_structure": "a calculated one from the Alexandria database"}, "ground_state": {"method": "r²SCAN", "program": "dft", "energy_above_hull_meV_per_atom": 17, "magnetic_order": "none"}, "notes_on_the_results": {"notes": ["The plasma frequency is 5.73 eV in the ab plane and 3.80 along c, with a root mean square of 5.16. On their own k-mesh, these sums have 0.63 states per eV and atom at the Fermi level.", "The resistivity times λ is 7.90 × 10⁻¹⁶ Ω m² in the ab plane and 15.2 along c, with a harmonic mean of 9.41."]}, "run_times": {"this_property": ["r²SCAN single point with band energies, 2 runs (8 atoms, 400 k-points): 12 s (bands at 72 k-points) and 19 s (bands at 161 k-points) on 4 vCPUs (AMD EPYC).", "r²SCAN single point with band energies, 5 runs (8 atoms, 400 k-points): from 12 s (bands at 320 k-points) to 18 s (bands at 1,066 k-points) on 16 vCPUs (AMD EPYC), summing to 71 s.", "BoltzTraP2, band interpolation and Boltzmann transport, 4 runs (8 atoms): from 7 s (11 bands, 72 irreducible k-points) to 15 s (13 bands, 1,066 irreducible k-points) on 4 vCPUs (AMD EPYC), summing to 37 s.", "Together these used 23 vCPU-minutes."]}}